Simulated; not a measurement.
{"formula": "GeSe2", "space_group": "Fdd2", "property": "Bader charges", "method": {"name": "r²SCAN+rVV10, with Bader's analysis of the density", "program": "our DFT code", "known_error": "In our tests on over 100 crystals, our DFT code's and VASP's mean charges of an element differed by 0.01 e in the median, and by about 0.3 e at most, in perchlorates, where our DFT code's match a calculation with all the electrons."}, "notes": ["A Bader charge is not an oxidation state: in a salt it's usually smaller, and in an alloy it also counts how the atoms share the space.", "Our own script averages the atoms' charges, and gives any maximum of the density on a bond between two like atoms of a non-metal or metalloid to those atoms.", "The remaining notes are on the crystal's structure and ground state.", "The gap in r²SCAN+rVV10 is typically 20 to 30% too narrow, by our tests."], "caution": "The crystal's structure or ground state is in some doubt; see the notes after the results.", "structure": {"cell": {"a": 12.382, "b": 23.671, "c": 7.163}, "sites": [["Ge", "8a", 0, 0, 0], ["Ge", "16b", 0.1235, 0.1383, -0.0163], ["Se", "16b", 0.0484, 0.0746, 0.2051], ["Se", "16b", 0.0579, 0.1288, 0.6748], ["Se", "16b", 0.0866, 0.2306, 0.0891]], "relaxed_in": "r²SCAN+rVV10", "starting_structure": "a calculated one from the Materials Project"}, "values": {"mean_charges_e": {"Ge": 1.02, "Se": -0.51}, "mean_basin_volumes_Å3": {"Ge": 15.3, "Se": 35.3}}, "ground_state": {"method": "r²SCAN+rVV10", "program": "our DFT code", "energy_above_hull_meV_per_atom": 11, "magnetic_order": "none"}, "notes_on_the_results": {"notes": ["The remaining notes are on the crystal's structure and ground state.", "The crystal lies 11 meV per atom above another structure of this formula, one from the Materials Project in space group I-42d."]}, "run_times": {"this_property": ["Our DFT code, r²SCAN+rVV10 single point with Bader charges (18 atoms, 81 k-points): 25 s on 16 vCPUs (AMD EPYC)."]}}